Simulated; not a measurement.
{"fragment": "CH3CHOH", "formula": "C2H5O", "covered_by": "(EtCp)*, 3 in the cell, or 1.9 a nm²", "abbreviations": {"EtCp": "ethylcyclopentadienyl, C7H9"}, "face": "Ir(111)", "about": "Part of a network of reactions for the thermal atomic layer deposition of Ir on itself. The slab was cut from the crystal at rev-vdW-DF2's lattice (a = 3.859 Å), and is 11.1 Å thick, with its lowest 67% of atoms held. In rev-vdW-DF2's tests of this slab with Cl, CO and an adatom, a finer k-mesh than the energies' moved an energy of adsorption by up to 0.02 eV (1.0%), a wider cell (where the site was the same) by 0.05 eV (2.3%), and more held layers by 0.06 eV (2.9%), where the percentages are of those energies' mean size.", "method": "Plane-wave PAW DFT in our DFT code. rev-vdW-DF2 made the structures and vibrations, from starts that learned potentials proposed, and r²SCAN+rVV10, optB88-vdW and RPBE are single points on those structures. optB88-vdW is close kin to rev-vdW-DF2, so their agreement shows little. RPBE has no dispersion, so it binds large fragments too weakly, to the slab and to each other. A star marks what is adsorbed. Energies are electronic, with no zero-point energy unless they say so. PET-MAD ran with D3 dispersion. The slab is Ir150, with its lowest 100 atoms held, in a cell of 1.61 nm² by 30 Å, with a dipole correction. Its k-mesh is 2×2 shifted for structures and 3×3 shifted for energies, which are extrapolated from a Gaussian smearing of 0.2 eV. Each energy had a search for lower electronic states. rev-vdW-DF2's also tested for a magnet, and the other methods have spin only where it found one. In a bond or a structure the slab's atoms are marked (s) and the layer's (l), and z is from the slab's highest atom under the layer alone. Atoms count as bonded within 1.22 times the sum of their covalent radii plus 0.1 Å, and hollows of different stacking aren't told apart. Wavenumbers are with the slab held still, so by the reduced mass the stretch of a bond to one of its atoms is too low, by up to about half where that atom is much the lighter. The layer is held still too, so the stretch of a heavy atom's bond to one of its light atoms can be several times too low. The layer's copies are spectators, and whatever the equation names is added to them. Every structure has that same count, which stay whole on the slab but are arranged anew, and its energy is taken against the layer alone, as its own search arranged it, which needn't be the lowest way. What is added can squeeze the spectators into the rest of a small cell, which can cost more than on a wide face at this coverage. Only a metal atom that is added, bare or in a complex, may bond to spectators, and not if one of its ligands is their like. Any other bond to one counts as another species, and so as another step. Whether such a layer would form, or last at a process's temperature, isn't tested here.", "the_layer_alone_in_rev-vdW-DF2": {"copies_by_their_bonds": {"C to 1 Ir (×5)": 3}}, "known_errors": ["Against 9 binding energies of H, O and small molecules on Ru, Rh and Ir, derived from measurements, the mean absolute error was 0.33 eV (29% of the mean size) in rev-vdW-DF2, 0.49 (43%) in r²SCAN+rVV10, 0.33 (29%) in optB88-vdW and 0.29 (25%) in RPBE. In rev-vdW-DF2, all of them were too strong. RPBE's error is mostly that of NH₃ and two alkanes, which it binds too weakly or not at all. In rev-vdW-DF2, 7 differences between them of over 0.2 eV (0.61 on average) were 25% off, and 100% had the right sign. So rev-vdW-DF2 missed our pass mark (0.2 eV and 25%, with differences under 50% off and 85% right in sign). Trends between faces are barely tested. No measured case had a halogen, a precursor or a large ligand, or was on Mo or a compound.", "That check is of clean faces. Among spectators only two values were checked, water's binding among O on Ru and CO's barrier to burning among O on Rh (with 0.44 of a layer, against the measured 0.5), and the mean absolute error was 0.18 eV (20% of the mean size) in rev-vdW-DF2, 0.33 (37%) in r²SCAN+rVV10, 0.18 (21%) in optB88-vdW and 0.27 (30%) in RPBE. These are too few for a pass.", "A lower arrangement may exist. A fragment that is no step's reactant has seldom had such a start.", "Of 161 random states and tops on covered faces, a search twice as long from another seed found one lower by over 0.1 eV for 29 (18%), by 1.12 eV at most, and only a higher one for 25. It found one for 1 of the 2 that had none.", "In 14 random cases with no spin in the narrower cells, VASP's r²SCAN+rVV10 gave the saddles' heights over their two ends within 0.008 eV of this program's on average (1.0% of their mean size), and 0.04 eV at worst."], "search": "The learned potential PET-MAD relaxed 73 starts, and then 32 changes to the lowest. Some were set aside, as it bonded to a spectator (5 starts); a spectator broke up (3 starts); it broke up (3 starts). Another learned potential relaxed the lowest again. DFT relaxed 4 of the proposed structures.", "reaction": "2 CH4(g) + H2O(g) → CH3CHOH* + 2.5 H2(g)", "its_energy_eV": {"covered": {"rev-vdW-DF2": 1.31, "r²SCAN+rVV10": 1.37, "optB88-vdW": 1.23, "RPBE": 2.34, "range": "1.11 eV, 71% of their mean size (0.14 eV without RPBE)", "signs": "agree"}, "clean": {"rev-vdW-DF2": 1.14, "r²SCAN+rVV10": 1.11, "optB88-vdW": 1.12, "RPBE": 2.34}}, "rise_from_the_clean_face_eV": {"rev-vdW-DF2": 0.18, "r²SCAN+rVV10": 0.26, "optB88-vdW": 0.11, "RPBE": 0.0, "range": "0.26 eV, 189% of their mean size (0.15 eV without RPBE)", "signs": "too near zero to tell"}, "in_rev-vdW-DF2": {"bonded": "C to 1 Ir", "bonded_on_the_clean_face": "C to 1 Ir; O to 1 Ir", "bonds_to_the_slab_Å": {"C5–Ir(s)": [2.1]}, "own_bonds_Å": {"C1–H2": 1.1, "C1–H3": 1.1, "C1–H4": 1.1, "C1–C5": 1.52, "C5–H6": 1.1, "C5–O7": 1.48, "O7–H8": 0.99}, "bader_charge_e": -0.14, "bader_charges_e": {"C1": 0.02, "H2": -0.01, "H3": -0.0, "H4": 0.01, "C5": 0.28, "H6": 0.02, "O7": -1.0, "H8": 0.53}, "work_function_eV": {"the_layer_alone": 3.85, "with_it": 3.83}, "wavenumbers_cm-1": "81 92 133 243 259 289 427 514 607 749 928 991 1029 1112 1219 1323 1336 1414 1420 2899 2943 2966 3001 3359", "to_the_nearest_spectators_Å": ["H8–H(l) 2.37", "H3–H(l) 3.05", "H3–H(l) 3.14"], "structure_Å": "C1 0.00 0.00 2.90; H2 -0.29 0.27 3.93; H3 0.88 0.60 2.60; H4 0.30 -1.06 2.88; C5 -1.16 0.22 1.95; H6 -2.04 -0.37 2.26; O7 -1.64 1.61 2.05; H8 -0.83 2.18 1.97; Ir(s) -0.81 -0.22 -0.08; H(l) -1.64 4.30 2.65; H(l) 3.89 1.00 2.38; H(l) 2.62 3.20 2.35"}, "notes": ["Some of the clean face's values are from a cell of another width."], "run_times": ["a search for a fragment's layers with the learned potential PET-MAD (262 atoms): 4,219 s on 16 vCPUs (AMD EPYC).", "anneals by molecular dynamics, and relaxations with a learned potential, and not DFT (198 atoms): 129 s on one shared H100.", "relaxations with a learned potential, and not DFT, 2 runs (198 to 206 atoms): 2 s each on one shared H100.", "rev-vdW-DF2 relaxation of a slab in our DFT code, 8 runs (198 to 206 atoms): 288 to 1,426 s each on 16 vCPUs (AMD EPYC, Intel Xeon).", "a run of our DFT code that needed more memory, 2 runs (198 atoms): 354 to 375 s each on 16 vCPUs (AMD EPYC).", "rev-vdW-DF2 single point on a slab in our DFT code, with a search for lower electronic states, 4 runs (198 to 206 atoms): 757 to 1,142 s each on 32 vCPUs (AMD EPYC, Intel Xeon).", "a search for a fragment's poses with the learned potential PET-MAD (158 atoms): 856 s on 16 vCPUs (AMD EPYC).", "a search for a fragment's poses among spectators with the learned potential PET-MAD (206 atoms): 946 s on 16 vCPUs (AMD EPYC).", "r²SCAN+rVV10 single point on a slab in our DFT code, with a search for lower electronic states (198 atoms): 1,107 s on 16 vCPUs (AMD EPYC).", "optB88-vdW single point on a slab in our DFT code, with a search for lower electronic states (198 atoms): 340 s on 16 vCPUs (AMD EPYC).", "RPBE single point on a slab in our DFT code, with a search for lower electronic states (198 atoms): 311 s on 16 vCPUs (AMD EPYC).", "rev-vdW-DF2 single point on a slab in our DFT code, with a search for lower electronic states (198 atoms): 130 s on 16 vCPUs (AMD EPYC).", "rev-vdW-DF2 force constants of an adsorbate by finite differences in our DFT code, 2 runs (206 atoms): 1,245 to 1,487 s each on 16 vCPUs (AMD EPYC).", "r²SCAN+rVV10 single point on a slab in our DFT code, with a search for lower electronic states (206 atoms): 429 s on 32 vCPUs (AMD EPYC).", "optB88-vdW single point on a slab in our DFT code, with a search for lower electronic states (206 atoms): 195 s on 32 vCPUs (Intel Xeon).", "RPBE single point on a slab in our DFT code, with a search for lower electronic states (206 atoms): 202 s on 32 vCPUs (Intel Xeon)."]}